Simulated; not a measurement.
{"formula": "AgSnSe", "space_group": "P2_1/c", "property": "plasma frequency and Fermi velocity", "method": {"name": "r²SCAN+rVV10", "program": "The DFT code and BoltzTraP2 26.3.1", "known_error": "In our tests on 28 metals, its plasma frequencies missed the measured ones by 13% in the median and were mostly too high, most of all in the magnets Fe and FeSn, at 1.7 and 2.6 times the measured."}, "notes": ["BoltzTraP2 interpolated the bands from 552 irreducible k-points. The sums over the Fermi surface are at 300 K, without spin–orbit coupling. The plasma frequency is Drude's, unscreened. All electrons are taken to have one mean free path λ, which isn't calculated. Correlations that make electrons heavier are left out."], "structure": {"cell": {"a": 7.013, "b": 6.925, "c": 7.01, "beta": 119.81}, "sites": [["Ag", "4e", 0.2339, 0.2484, 0.2587], ["Sn", "4e", 0.4004, 0.6128, 0.7488], ["Se", "4e", 0.1496, 0.6203, 0.3025]], "relaxed_in": "r²SCAN+rVV10", "starting_structure": "a calculated one from the Alexandria database"}, "values": {"plasma_frequency_eV": 2.95, "rms_fermi_velocity_1e5_m_per_s": 7.21, "resistivity_times_mean_free_path_1e-16_ohm_m2": 42.3, "lowest_plasma_frequency_eV": 1.34, "highest_plasma_frequency_eV": 4.23, "resistivity_times_mean_free_path_along_best_axis_1e-16_ohm_m2": 21.4, "resistivity_times_mean_free_path_along_worst_axis_1e-16_ohm_m2": 190}, "ground_state": {"method": "r²SCAN+rVV10", "program": "dft", "energy_above_hull_meV_per_atom": 112, "magnetic_order": "none"}, "notes_on_the_results": {"notes": ["The plasma frequency is 4.23 eV along b, 2.52 at 8° from a and 1.34 at 8° from the normal to the ab plane, with a root mean square of 2.95. On their own k-mesh, these sums have 0.16 states per eV and atom at the Fermi level.", "The resistivity times λ is 21.4 × 10⁻¹⁶ Ω m² along b, 53.0 at 6° from a and 190 at 6° from the normal to the ab plane, with a harmonic mean of 42.3."]}, "run_times": {"this_property": ["r²SCAN+rVV10 single point with band energies, 5 runs (12 atoms, 144 k-points): from 21 s (bands at 86 k-points) to 54 s (bands at 320 k-points) on 16 vCPUs (Intel Xeon), summing to 3.2 min.", "BoltzTraP2, band interpolation and Boltzmann transport, 3 runs (12 atoms, 4 bands): from 4 s (86 irreducible k-points) to 5 s (552 irreducible k-points) on 4 vCPUs (AMD EPYC), summing to 13 s.", "Together these used 52 vCPU-minutes."]}}